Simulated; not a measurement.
{"material": "Y2Ni2In", "space_group": "P4/mbm (127)", "method": "Plane-wave PAW DFT in our DFT code, on a perfect, fully ordered crystal, which may really be disordered, or stable only at another pressure or temperature. The main method, r²SCAN, relaxed it at 0 K within its space group, and searched its primitive cell for a lower electronic or magnetic state. Its Fermi surface is in r²SCAN, PBEsol, LAK (the meta-GGA of Lebeda, Aschebrock and Kümmel), HSE06 and r²SCAN with spin–orbit coupling, all from that structure and any moments, with no further search. Spin–orbit coupling is left out unless it's named. The interpolated bands were cut into sheets at a row of energies, for a thermal mean at 295 K, and Chambers's formula was summed over the electrons' semiclassical orbits on them, without magnetic breakdown. Except in any section on phonons, the scattering isn't calculated. Every state is assumed to have either the same mean free path λ or the same relaxation time, whose size then cancels from the weak-field Hall coefficient. In PBEsol and r²SCAN with spin–orbit coupling the sheets are the program's coarser ones, since the run with the usual ones failed. The Hall tensors for assumed scattering in PBEsol and r²SCAN with spin–orbit coupling, at 295 K, and any bands' parts of them, come instead from further runs, in which our own code summed the weak-field limit of Chambers's formula over the sheets' triangles, with no orbits. Those sheets were cut at the usual accuracy, though in PBEsol without the program's optional refinement.", "definitions": "The Hall tensor R is that of E = (R B) × J, and is negative for electrons. Its mean is a third of its trace. The Hall density is 1/|eR|, from that mean, and counts the carriers only for a single round pocket. ρλ is the resistivity times an equal path, and its mean is that of the mean conductivity. The Hall mobility is the size of the mean R over the mean resistivity, so in an anisotropic metal it mixes directions. It's left out where the anisotropy is extreme, or puts it above the mobility for every choice of axes. The ballistic conductance is per area of the named plane. x lies along a, y in the plane of a and b, and z at right angles to both.", "tests": "Our tests, as shares of a Hall tensor's largest component (or of 0.5e-10 m³/C, if that is more), for assumed scattering: in the main method, finer meshes and sheets moved about 4,000 metals' tensors at 0 K by a median 0.3%, about one in 100 by over 10%, and the worst by 56%. Our own sum over the triangles stands in for the orbits where the usual sheets failed, where ρλ differs over tenfold between directions, or where the tensors at 0 and 295 K lie very far apart. In PBEsol, VASP with BoltzTraP2 repeated 131 cells of up to 8 atoms within a median 2.5% for equal paths and 5% for equal times, though a tenth were over about 20% off, and the worst 73%. The finer settings moved the mean transverse magnetoresistance at 100 T nm by a median 0.3% of itself and up to 20%, where it's over 0.001%. HSE06's k-mesh is twice as coarse as the others', and neither it nor the phonons' meshes were tested.", "lab_check": "Our Hall coefficients missed their lab check, which was fixed beforehand for equal paths. In 15 nonmagnetic compounds at room temperature, two of them silicides and none an aluminide, the main method's differed from the measured ones by a median 59%, with one sign wrong, and 5 of 14 elements' signs were wrong too. For equal times the compounds' differed by 57%, with no sign wrong. With the phonons' own scattering they differed by 39%, with no sign wrong, in the 14 that gave a value. Most of the measurements are of films or were read off figures, and three doubtful ones were left out. Other studies of three of our worst misses, which we looked for only afterwards, differ from those used by up to tenfold and lie nearer to ours, so these figures may overstate our errors up to twofold.", "series": ["Crystals in P4/mbm with 2 In, 4 Ni and 4 X in the primitive cell: Hall coefficients", "Crystals in P4/mbm with 2 In, 4 Y and 4 X in the primitive cell: Hall coefficients"], "doubts": ["Some of these results are doubtful; see the notes after them."], "with_the_phonons'_scattering": "Its phonons weren't calculated, so its stability is unchecked too.", "Hall_coefficient_at_295_K_for_assumed_scattering_1e-10_m3_C": {"r²SCAN": {"equal_mean_free_paths": {"field along a": 0.698, "field along c": -3.3, "mean": -0.634}, "equal_relaxation_times": {"field along a": -0.923, "field along c": -1.87, "mean": -1.24}}, "PBEsol": {"equal_mean_free_paths": {"field along a": 0.686, "field along c": -3.31, "mean": -0.645}, "equal_relaxation_times": {"field along a": -0.709, "field along c": -2.23, "mean": -1.22}}, "LAK": {"equal_mean_free_paths": {"field along a": 0.651, "field along c": -2.78, "mean": -0.492}, "equal_relaxation_times": {"field along a": -1.08, "field along c": -1.26, "mean": -1.14}}, "HSE06": {"equal_mean_free_paths": {"field along a": 1.62, "field along c": 1.52, "mean": 1.59}, "equal_relaxation_times": {"field along a": -1.44, "field along c": -0.764, "mean": -1.22}}, "r²SCAN with spin–orbit coupling": {"equal_mean_free_paths": {"field along a": 0.61, "field along c": -2.72, "mean": -0.499}, "equal_relaxation_times": {"field along a": -0.757, "field along c": -2.05, "mean": -1.19}}}, "its_mean_for_equal_paths": {"sign": "The methods disagree on its sign.", "range_across_methods_1e-10_m3_C": 2.23, "as_percent_of_their_mean_size": 290.0, "equal_times_give_the_opposite_sign_in": ["HSE06"]}, "from_that_mean": {"r²SCAN": {"sign": "as of electrons", "Hall_density_1e22_per_cm3": 9.84, "Hall_density_per_atom": 1.96, "Hall_mobility_for_each_nm_of_path_cm2_V_s": 0.413}, "PBEsol": {"sign": "as of electrons", "Hall_density_1e22_per_cm3": 9.68, "Hall_density_per_atom": 1.93, "Hall_mobility_for_each_nm_of_path_cm2_V_s": 0.428}, "LAK": {"sign": "as of electrons", "Hall_density_1e22_per_cm3": 12.7, "Hall_density_per_atom": 2.52, "Hall_mobility_for_each_nm_of_path_cm2_V_s": 0.314}, "r²SCAN with spin–orbit coupling": {"sign": "as of electrons", "Hall_density_1e22_per_cm3": 12.5, "Hall_density_per_atom": 2.49, "Hall_mobility_for_each_nm_of_path_cm2_V_s": 0.316}}, "by_band_in_r²SCAN_for_equal_paths": {"about": "The bands near the Fermi level, upwards in energy, but for those with next to no part. Two that a screw axis sticks together on a face of the zone count as one.", "bands": [{"percent_of_the_conductivity": 34.0, "part_of_the_mean_Hall_coefficient_1e-10_m3_C": 2.22}, {"percent_of_the_conductivity": 41.7, "part_of_the_mean_Hall_coefficient_1e-10_m3_C": 0.614}, {"percent_of_the_conductivity": 24.3, "part_of_the_mean_Hall_coefficient_1e-10_m3_C": -3.46}, {"percent_of_the_conductivity": 0.0, "part_of_the_mean_Hall_coefficient_1e-10_m3_C": -0.008}]}, "magnetoresistance": {"about": "The rise of the resistivity in a field, in % and to no finer than 0.001, for equal paths. It depends only on the field times the path. A mean is over fields and currents along x, y and z. These values have no lab check.", "transverse_mean": {"r²SCAN": {"100 T nm": 3.0, "1000 T nm": 64.0}, "PBEsol": {"100 T nm": 3.0, "1000 T nm": 65.0}, "LAK": {"100 T nm": 2.9, "1000 T nm": 62.0}, "HSE06": {"100 T nm": 3.6, "1000 T nm": 74.0}, "r²SCAN with spin–orbit coupling": {"100 T nm": 3.8, "1000 T nm": 74.0}}, "longitudinal_mean": {"r²SCAN": {"100 T nm": 1.1, "1000 T nm": 14.0}, "PBEsol": {"100 T nm": 1.1, "1000 T nm": 15.0}, "LAK": {"100 T nm": 1.0, "1000 T nm": 12.0}, "HSE06": {"100 T nm": 1.3, "1000 T nm": 13.0}, "r²SCAN with spin–orbit coupling": {"100 T nm": 0.94, "1000 T nm": 11.0}}, "in_r²SCAN_at_100_T_nm": {"field along x": {"current along x": 1.3, "current along y": 4.2, "current along z": 2.1}, "field along y": {"current along x": 4.2, "current along y": 1.3, "current along z": 2.1}, "field along z": {"current along x": 2.7, "current along y": 2.7, "current along z": 0.73}}}, "Fermi_surface": {"r²SCAN": {"rho_lambda_1e-16_ohm_m2": {"along a": 17.2, "along c": 12.6, "mean": 15.3}, "mean_speed_1e5_m_s": 4.51, "ballistic_conductance_1e15_S_m2": {"(001)": 0.508, "(100)": 0.411, "(110)": 0.452, "(101)": 0.523, "(111)": 0.536}}, "PBEsol": {"rho_lambda_1e-16_ohm_m2": {"along a": 16.6, "along c": 12.7, "mean": 15.1}, "mean_speed_1e5_m_s": 4.29, "ballistic_conductance_1e15_S_m2": {"(001)": 0.508, "(100)": 0.426, "(110)": 0.467, "(101)": 0.526, "(111)": 0.541}}, "LAK": {"rho_lambda_1e-16_ohm_m2": {"along a": 17.9, "along c": 12.5, "mean": 15.7}, "mean_speed_1e5_m_s": 4.44, "ballistic_conductance_1e15_S_m2": {"(001)": 0.508, "(100)": 0.396, "(110)": 0.439, "(101)": 0.519, "(111)": 0.53}}, "HSE06": {"rho_lambda_1e-16_ohm_m2": {"along a": 23.0, "along c": 14.0, "mean": 18.9}, "mean_speed_1e5_m_s": 5.42, "ballistic_conductance_1e15_S_m2": {"(001)": 0.447, "(100)": 0.322, "(110)": 0.342, "(101)": 0.448, "(111)": 0.449}}, "r²SCAN with spin–orbit coupling": {"rho_lambda_1e-16_ohm_m2": {"along a": 18.1, "along c": 12.6, "mean": 15.8}, "mean_speed_1e5_m_s": 4.42, "ballistic_conductance_1e15_S_m2": {"(001)": 0.503, "(100)": 0.394, "(110)": 0.434, "(101)": 0.515, "(111)": 0.526}}}, "at_0_K": {"Hall_coefficient_1e-10_m3_C": {"r²SCAN": {"equal_mean_free_paths": {"field along a": 1.34, "field along c": -4.13, "mean": -0.479}, "equal_relaxation_times": {"field along a": -0.969, "field along c": -2.09, "mean": -1.34}}}, "largest_change_of_a_component_with_finer_meshes_and_sheets_in_r²SCAN": {"equal_mean_free_paths": {"1e-10_m3_C": 0.003, "percent_of_the_largest_component": 0.1}, "equal_relaxation_times": {"1e-10_m3_C": 0.016, "percent_of_the_largest_component": 0.8}}}, "copper_calculated_likewise": {"Hall_coefficient_at_295_K_1e-10_m3_C": {"with_the_phonons'_scattering": {"r²SCAN": -0.399, "PBEsol": -0.389, "RPBE": -0.477}, "equal_mean_free_paths": {"r²SCAN": -0.357, "PBEsol": -0.358, "LAK": -0.35, "HSE06": -0.375}, "equal_relaxation_times": {"r²SCAN": -0.452, "PBEsol": -0.453, "LAK": -0.444, "HSE06": -0.472}}, "transverse_magnetoresistance_at_100_T_nm_percent": {"r²SCAN": 0.027, "PBEsol": 0.027, "LAK": 0.027, "HSE06": 0.028}}, "structure_in_r²SCAN": {"conventional_cell": {"lengths_A": [7.3677, 7.3677, 3.6651], "angles_deg": [90.0, 90.0, 90.0]}, "primitive_vectors_A": [[7.3677, 0.0, 0.0], [0.0, 7.3677, 0.0], [0.0, 0.0, 3.6651]], "fractional_sites": [["Y", 0.1776, 0.6776, 0.0], ["Y", 0.8224, 0.3224, 0.0], ["Y", 0.3224, 0.1776, 0.0], ["Y", 0.6776, 0.8224, 0.0], ["Ni", 0.3834, 0.8834, 0.5], ["Ni", 0.6166, 0.1166, 0.5], ["Ni", 0.1166, 0.3834, 0.5], ["Ni", 0.8834, 0.6166, 0.5], ["In", 0.0, 0.0, 0.5], ["In", 0.5, 0.5, 0.5]]}, "notes_on_the_results": {"doubts": ["In HSE06 the program warned of a possible lower state, with a gap or unpaired spins, though true metals can get that warning too. None was searched for.", "For a field along at least one axis, the Hall coefficient's sign depends on the scattering.", "In r²SCAN its bands' parts of the mean Hall coefficient for equal paths nearly cancel, so unequal scattering could change even its sign."]}, "run_times": ["r²SCAN relaxation of the crystal, with a search for lower electronic states, in our DFT code (10 atoms): 117 s on 32 vCPUs (Intel Xeon).", "r²SCAN Fermi sheets at 295 K, with their orbits in a magnetic field, in our DFT code (10 atoms): 870 s on 16 vCPUs (Intel Xeon).", "r²SCAN Fermi sheets at 0 K, with their orbits in a magnetic field, in our DFT code, 2 runs (10 atoms): 53 to 71 s each on 16 vCPUs (AMD EPYC, Intel Xeon).", "PBEsol Fermi sheets at 295 K, with their orbits in a magnetic field, in our DFT code, in which at least one calculation stopped for want of memory: 117 s on 16 vCPUs (Intel Xeon).", "PBEsol Fermi sheets at 295 K, with their orbits in a magnetic field, in our DFT code (10 atoms): 48 s on 16 vCPUs (Intel Xeon).", "LAK Fermi sheets at 295 K, with their orbits in a magnetic field, in our DFT code (10 atoms): 170 s on 16 vCPUs (AMD EPYC).", "HSE06 Fermi sheets at 295 K, with their orbits in a magnetic field, in our DFT code (10 atoms): 294 s on 16 vCPUs (Intel Xeon).", "r²SCAN with spin–orbit coupling Fermi sheets at 295 K, with their orbits in a magnetic field, in our DFT code, in which at least one calculation stopped for want of memory: 251 s on 16 vCPUs (Intel Xeon).", "r²SCAN with spin–orbit coupling Fermi sheets at 295 K, with their orbits in a magnetic field, in our DFT code (10 atoms): 154 s on 16 vCPUs (AMD EPYC).", "PBEsol Fermi sheets at 295 K, for the sum over their triangles, in our DFT code (10 atoms): 24 s on 16 vCPUs (AMD EPYC).", "r²SCAN with spin–orbit coupling Fermi sheets at 295 K, for the sum over their triangles, in our DFT code, in which at least one calculation stopped for want of memory, 2 runs: 167 to 175 s each on 16 vCPUs (AMD EPYC).", "r²SCAN with spin–orbit coupling Fermi sheets at 295 K, for the sum over their triangles, in our DFT code, 2 runs (10 atoms): 228 to 948 s each on 32 vCPUs (Intel Xeon)."]}